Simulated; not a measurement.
{"reaction": "Cd(NEt2)2 → Cd(NHEt)(NEt2) + C2H4", "what": "Loss of an alkene from NEt2 in bis(diethylamido)cadmium, in the gas", "ligands": {"NEt2": "diethylamido", "NHEt": "ethylamido"}, "about": "Each species is calculated as one uncharged molecule in vacuum, in its lowest form found, whatever its form in a real solid, liquid or vapour. Molecules are chosen to fill series, and some have never been made.", "series": ["Loss of an alkene from NEt2 in M(NEt2)2, in the gas", "Loss of an alkene from X in CdX2, in the gas"], "method": {"program": "The DFT code, in Gaussian basis sets, with all electrons and scalar relativity (X2C).", "structures": "Shapes, conformers and spins were searched with the learned potential OrbMol-v2. The lowest few of each spin were then relaxed in PBE0-D3(BJ), which also gave the harmonic vibrations. That used x2c-TZVPPall on C and H, and the energies' basis on other atoms.", "energies": "Single points on those structures, each with a search for lower electronic states, in x2c-TZVPPall (quadruple zeta from K on) with added diffuse functions, and with no counterpoise correction. Open shells are unrestricted, and so is a singlet where that lowers it. Each species has the spin that is lowest in ωB97M-V, which is the main method. ωB97M(2) is a double hybrid.", "CCSD(T)": "On restricted Hartree–Fock orbitals, in x2c-TZVPPall, plus MP2's change on going to x2c-QZVPPall with added diffuse functions. Hf to Hg instead have cc-pwCVTZ-PP and cc-pwCVQZ-PP, with core potentials. The valence is correlated, with any shells just under it, and the rest is frozen. It isn't extrapolated to a complete basis.", "thermal_terms": "An ideal gas at 1 bar, of rigid rotors with PBE0-D3(BJ)'s unscaled harmonic vibrations. The entropy of modes under about 100 cm⁻¹ is damped by Grimme's formula. Only one conformer counts, so entropies and free energies of floppy molecules are rough. All the methods share these terms, and the spin–orbit shift.", "charges_and_bond_orders": "Intrinsic charges and spin populations come from the DFT code's own form of intrinsic atomic orbitals, and bond orders are Wiberg–Mayer indices in similar orbitals.", "spin_orbit_coupling": "Its shift is that of self-consistent two-component PBE0, in a triple-zeta basis with spin–orbit core potentials on heavy atoms. A light degenerate radical has its first-order lowering instead, and a free F, Cl or Br atom has its hydride's shift plus that lowering (an atom's from the DFT code's built-in PBE atom)."}, "check_against_measurements": "This kind of step is unchecked, as the check had no such case. On 16 measured enthalpies of reductive elimination (of H2, CH4, SiH4 or a halogen, mostly from groups 13 and 14), ωB97M-V is off by a mean of 11 kJ/mol (3.7%), and passes the marks that were set beforehand.", "check_of_the_search": "Of 139 random reactions that were searched again, with 2.5 times the effort and other random starts, 0 of 263 species and 2 of 32 saddles came out over 4 kJ/mol lower. The largest fall in a barrier was 41 kJ/mol (13%). The reaction enthalpies moved by a mean of 0.1 kJ/mol (0.04%). That leaves out 1 whose repeat hadn't ended.", "products_less_reactants": {"enthalpy_at_298_K_kJ_per_mol": {"ωB97M-V": 83.2, "PBE0-D3(BJ)": 96.7, "r²SCAN-D4": 89.7, "ωB97M(2)": 85.8, "CCSD(T)": 80.4}, "agreement": "The 5 values agree on its sign. They span 16 kJ/mol, or 20% of ωB97M-V's.", "its_parts_kJ_per_mol": {"ωB97M-V electronic energy": 92.4, "spin–orbit shift": 0.0, "PBE0-D3(BJ) zero-point energy": -12.0, "heating to 298 K": 2.9}, "PBE0-D3(BJ)_entropy_at_298_K_J_per_mol_K": 170, "ωB97M-V_Gibbs_energy_at_1_bar_kJ_per_mol": {"298 K": 33, "500 K": -3, "700 K": -38}, "D3(BJ)_dispersion's_part_of_PBE0's_value_kJ_per_mol": 13.2}, "barrier": {"path": "One step, in the reactant's spin, in which a hydrogen moves from the alkyl group's second carbon to the ligand's donor atom, whose bond to that group breaks. No other mechanism was searched, and one may be faster.", "search": "It's the lowest found in 128 tries with the learned potential OrbMol-v2, refined in PBE0-D3(BJ). Only the potential's own saddle, which lies close by, was followed downhill to both sides.", "check_against_measurements": "This kind of step is unchecked, as the check had no such case. A check on 9 measured activation energies (of β-hydride elimination from alkyls of B, Al and Ga, and of the decay of SiH4, Si2H6 and GeH4) missed its marks, as only 5 gave a saddle in PBE0. With ωB97M-V added for such saddles, 9 of the same cases give one, and ωB97M-V is off by a mean of 10 kJ/mol (6.3%), and most on Si2H6, whose saddle lies under its products. Its changes between like molecules are 83% off, and too few are clear for a verdict.", "from_the_separate_reactants_to_the_saddle_without_tunnelling": {"enthalpy_at_298_K_kJ_per_mol": {"ωB97M-V": 254.0, "PBE0-D3(BJ)": 240.4, "r²SCAN-D4": 233.0, "ωB97M(2)": 253.3, "CCSD(T)": 248.6}, "agreement": "The 5 values agree on its sign. They span 21 kJ/mol, or 8% of ωB97M-V's.", "its_parts_kJ_per_mol": {"ωB97M-V electronic energy": 268.9, "spin–orbit shift": 0.0, "PBE0-D3(BJ) zero-point energy": -14.0, "heating to 298 K": -0.8}, "PBE0-D3(BJ)_entropy_at_298_K_J_per_mol_K": -1, "ωB97M-V_Gibbs_energy_at_1_bar_kJ_per_mol": {"298 K": 254, "500 K": 254, "700 K": 254}, "D3(BJ)_dispersion's_part_of_PBE0's_value_kJ_per_mol": -1.1}, "saddle_in_PBE0-D3(BJ)": {"imaginary_wavenumber_cm⁻¹": 1240, "breaking": [{"bond": "C–H", "length_Å": 1.649, "order": 0.33}, {"bond": "N–C", "length_Å": 1.537, "order": 0.9}], "forming": [{"bond": "N–H", "length_Å": 1.173, "order": 0.54}], "moving_hydrogen's_intrinsic_charge_e": 0.26, "centre's_intrinsic_charge_e": 1.22, "atoms_Å": "Cd 0.000 0.000 0.000; C 0.787 -0.894 3.135; C -0.631 -1.207 2.711; N -1.140 -0.235 1.730; C -2.651 -0.413 1.511; C -3.166 0.587 2.490; H 1.493 -0.987 2.302; H 0.859 0.123 3.525; H 1.115 -1.581 3.917; H -0.703 -2.220 2.309; H -1.297 -1.152 3.580; H -2.909 -1.459 1.693; H -2.870 -0.192 0.460; H -3.705 0.186 3.346; H -1.522 0.665 2.378; H -3.685 1.439 2.055; C 3.076 -0.345 -0.556; C 2.409 0.128 -1.829; N 1.065 0.584 -1.607; C 0.397 1.006 -2.809; C -1.026 1.452 -2.550; H 2.564 -1.223 -0.147; H 3.074 0.444 0.201; H 4.113 -0.634 -0.734; H 3.007 0.950 -2.256; H 2.445 -0.684 -2.576; H 0.391 0.208 -3.572; H 0.953 1.844 -3.259; H -1.054 2.261 -1.815; H -1.640 0.622 -2.178; H -1.502 1.813 -3.462"}}, "rates": {"method": "Transition-state theory for this one path, with no tunnelling or recrossing. It's capped where the step or its reverse would outrun the collisions of hard spheres 5 Å across. It's the forward rate alone, in the high-pressure limit, so a small molecule at a reactor's pressure can be far slower, and a surface far faster. The rates aren't checked against measurements, and an error of 10 kJ/mol changes one 8-fold at 300 °C. The methods share their entropies, whose error can be tenfold too, and isn't in the spread.", "200 °C": {"log10_of_the_rate_per_s": {"ωB97M-V": -15.1, "PBE0-D3(BJ)": -13.6, "r²SCAN-D4": -12.7, "ωB97M(2)": -15.0, "CCSD(T)": -14.5}, "spread_across_methods_in_powers_of_ten": 2.3, "in_ωB97M-V": {"set_by": "the saddle", "ΔH_kJ_per_mol": 254, "log10_of_the_prefactor_of_exp(−ΔH/RT)_per_s": 13.0}}, "300 °C": {"log10_of_the_rate_per_s": {"ωB97M-V": -10.1, "PBE0-D3(BJ)": -8.8, "r²SCAN-D4": -8.1, "ωB97M(2)": -10.0, "CCSD(T)": -9.6}, "spread_across_methods_in_powers_of_ten": 1.9, "in_ωB97M-V": {"set_by": "the saddle", "ΔH_kJ_per_mol": 254, "log10_of_the_prefactor_of_exp(−ΔH/RT)_per_s": 13.1}}, "400 °C": {"log10_of_the_rate_per_s": {"ωB97M-V": -6.5, "PBE0-D3(BJ)": -5.5, "r²SCAN-D4": -4.9, "ωB97M(2)": -6.5, "CCSD(T)": -6.1}, "spread_across_methods_in_powers_of_ten": 1.6, "in_ωB97M-V": {"set_by": "the saddle", "ΔH_kJ_per_mol": 254, "log10_of_the_prefactor_of_exp(−ΔH/RT)_per_s": 13.2}}}, "species": [{"species": "Cd(NEt2)2", "name": "bis(diethylamido)cadmium", "formula": "C8H20CdN2", "spin": "singlet", "starts_relaxed": {"by the learned potential": 60, "by DFT, until clearly higher": 1}, "in_PBE0-D3(BJ)": {"bonds_to_the_centre": [{"ligand": "NEt2", "count": 2, "distances_Å": {"Cd–N": 2.005}, "bond_order": 0.52, "relaxed_force_constant_N_per_m": 245, "ligand's_intrinsic_charge_e": -0.64}], "angles_degrees": {"N–Cd–N": [175]}, "centre's_charge_e": {"intrinsic": 1.28, "Bader": 1.01}, "dipole_moment_D": 0.31, "highest_filled_level_eV": -5.34, "orbital_gap_eV": 5.02, "zero_point_energy_kJ_per_mol": 721.2, "entropy_at_298_K_J_per_mol_K": 540, "strongest_harmonic_infrared_bands_[cm⁻¹,km/mol]": [[1225, 184], [2917, 510], [2947, 368], [3090, 131], [3124, 144]], "atoms_Å": "Cd 0.000 0.000 0.000; C 0.191 1.821 2.566; C -0.810 0.716 2.826; N -0.773 -0.312 1.823; C -1.701 -1.378 2.077; C -1.663 -2.452 1.011; H 1.206 1.420 2.507; H -0.029 2.341 1.627; H 0.170 2.568 3.361; H -0.595 0.274 3.813; H -1.818 1.160 2.916; H -2.736 -1.000 2.165; H -1.474 -1.842 3.052; H -2.344 -3.270 1.250; H -1.965 -2.053 0.037; H -0.657 -2.869 0.914; C 3.032 -0.261 -0.744; C 2.281 0.228 -1.963; N 0.855 0.149 -1.807; C 0.136 0.622 -2.957; C -1.364 0.508 -2.796; H 2.755 -1.291 -0.503; H 2.819 0.366 0.129; H 4.110 -0.233 -0.905; H 2.606 1.260 -2.191; H 2.592 -0.376 -2.833; H 0.438 0.039 -3.843; H 0.392 1.671 -3.193; H -1.722 1.133 -1.970; H -1.656 -0.527 -2.596; H -1.885 0.836 -3.697"}}, {"species": "Cd(NHEt)(NEt2)", "name": "(diethylamido)(ethylamido)cadmium", "formula": "C6H16CdN2", "spin": "singlet", "starts_relaxed": {"by the learned potential": 44, "by DFT, until clearly higher": 3}, "in_PBE0-D3(BJ)": {"bonds_to_the_centre": [{"ligand": "NHEt", "count": 1, "distances_Å": {"Cd–N": 2.003}, "bond_order": 0.56, "relaxed_force_constant_N_per_m": 242, "ligand's_intrinsic_charge_e": -0.62}, {"ligand": "NEt2", "count": 1, "distances_Å": {"Cd–N": 2.002}, "bond_order": 0.52, "relaxed_force_constant_N_per_m": 253, "ligand's_intrinsic_charge_e": -0.65}], "angles_degrees": {"N–Cd–N": [175]}, "centre's_charge_e": {"intrinsic": 1.27, "Bader": 0.99}, "dipole_moment_D": 0.66, "highest_filled_level_eV": -5.47, "orbital_gap_eV": 5.0, "zero_point_energy_kJ_per_mol": 575.0, "entropy_at_298_K_J_per_mol_K": 491, "strongest_harmonic_infrared_bands_[cm⁻¹,km/mol]": [[1227, 145], [2921, 248], [2946, 194], [3091, 104], [3124, 103]], "atoms_Å": "Cd 0.000 0.000 0.000; C -0.600 2.413 2.097; C -1.270 1.121 2.513; N -0.631 -0.025 1.901; H -0.704 2.580 1.018; H 0.466 2.385 2.333; H -1.043 3.273 2.601; H -1.198 1.032 3.606; H -2.345 1.195 2.285; H -1.065 -0.888 2.195; C -1.493 0.039 -2.774; C -0.007 -0.081 -3.030; N 0.778 0.101 -1.842; C 2.192 0.005 -2.078; C 3.009 0.215 -0.822; H -1.736 1.013 -2.341; H -1.839 -0.741 -2.087; H -2.063 -0.068 -3.699; H 0.282 0.671 -3.784; H 0.197 -1.060 -3.500; H 2.495 0.759 -2.824; H 2.461 -0.971 -2.519; H 2.796 -0.559 -0.076; H 2.795 1.190 -0.375; H 4.078 0.172 -1.033"}}, {"species": "C2H4", "name": "ethylene", "formula": "C2H4", "smiles": "C=C", "spin": "singlet"}], "run_times": ["search over shapes, conformers and spins, with the learned potential OrbMol-v2, 3 runs (6 to 31 atoms): 14 to 425 s each on 4 vCPUs (AMD EPYC, Intel Xeon).", "PBE0-D3(BJ) relaxations and vibrations, in the DFT code (31 atoms): 241 s on 16 vCPUs (AMD EPYC).", "single points in four functionals, with PBE0's charges and bond orders, in the DFT code, 2 runs (31 atoms): 138 to 198 s each on 16 vCPUs (AMD EPYC).", "PBE0-D3(BJ) relaxations and vibrations, in the DFT code (25 atoms): 754 s on 8 vCPUs (AMD EPYC).", "single points in four functionals, with PBE0's charges and bond orders, in the DFT code (25 atoms): 184 s on 8 vCPUs (AMD EPYC).", "PBE0-D3(BJ) relaxations and vibrations, in the DFT code (6 atoms): 10 s on 4 vCPUs (AMD EPYC).", "single points in four functionals, with PBE0's charges and bond orders, in the DFT code (6 atoms): 17 s on 4 vCPUs (AMD EPYC).", "PBE0 single points without and with spin–orbit coupling, in the DFT code, 3 runs (25 to 31 atoms): 15 to 46 s each on 8 vCPUs (AMD EPYC).", "CCSD(T) in a triple-zeta basis, and MP2 in a quadruple-zeta one, in the DFT code, 2 runs (25 to 31 atoms): 30 to 53 s each on one H200.", "PBE0 single points without and with spin–orbit coupling, in the DFT code (6 atoms): 3 s on 4 vCPUs (AMD EPYC).", "CCSD(T) in a triple-zeta basis, and MP2 in a quadruple-zeta one, in the DFT code (6 atoms): 5 s on 4 vCPUs (AMD EPYC).", "search for the saddle point, with the learned potential OrbMol-v2, 2 runs (31 atoms): 806 to 2,882 s each on 4 vCPUs (AMD EPYC).", "PBE0-D3(BJ) saddle search and vibrations, in the DFT code (31 atoms): 183 s on 16 vCPUs (AMD EPYC).", "CCSD(T) in a triple-zeta basis, and MP2 in a quadruple-zeta one, in the DFT code (31 atoms): 53 s on one H100."]}